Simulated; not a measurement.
{"formula": "Cu3Au8In2", "space_group": "Cmmm", "property": "plasma frequency and Fermi velocity", "method": {"name": "r²SCAN", "program": "The DFT code and BoltzTraP2 26.3.1", "known_error": "In our tests on 28 metals, its plasma frequencies missed the measured ones by 13% in the median and were mostly too high, most of all in the magnets Fe and FeSn, at 1.7 and 2.6 times the measured."}, "notes": ["BoltzTraP2 interpolated the bands from 5174 irreducible k-points. The sums over the Fermi surface are at 300 K, without spin–orbit coupling. The plasma frequency is Drude's, unscreened. All electrons are taken to have one mean free path λ, which isn't calculated. Correlations that make electrons heavier are left out."], "structure": {"cell": {"a": 7.937, "b": 15.603, "c": 3.893}, "sites": [["Cu", "2a", 0, 0, 0], ["Cu", "4h", 0.2361, 0, 0.5], ["Au", "4j", 0, 0.1226, 0.5], ["Au", "4j", 0, 0.3953, 0.5], ["Au", "8p", 0.247, 0.3839, 0], ["In", "4i", 0, 0.2545, 0]], "relaxed_in": "r²SCAN", "starting_structure": "a calculated one from the Alexandria database"}, "values": {"plasma_frequency_eV": 6.32, "rms_fermi_velocity_1e5_m_per_s": 9.8, "resistivity_times_mean_free_path_1e-16_ohm_m2": 13.0, "lowest_plasma_frequency_eV": 6.12, "highest_plasma_frequency_eV": 6.65, "resistivity_times_mean_free_path_along_best_axis_1e-16_ohm_m2": 11.8, "resistivity_times_mean_free_path_along_worst_axis_1e-16_ohm_m2": 13.8}, "ground_state": {"method": "r²SCAN", "program": "dft", "energy_above_hull_meV_per_atom": 52, "magnetic_order": "none"}, "notes_on_the_results": {"notes": ["The plasma frequency is 6.65 eV along b, 6.18 along c and 6.12 along a, with a root mean square of 6.32. On their own k-mesh, these sums have 0.30 states per eV and atom at the Fermi level.", "The resistivity times λ is 11.8 × 10⁻¹⁶ Ω m² along b, 13.6 along c and 13.8 along a, with a harmonic mean of 13.0.", "The remaining notes are on the crystal's structure and ground state.", "The crystal's relaxation began in space group P2/m with 13 atoms in the primitive cell, and ended within 0.03 Å of the higher symmetry of space group Cmmm."]}, "run_times": {"this_property": ["r²SCAN single point with band energies, 17 runs (13 atoms, 200 k-points): from 35 s to 1.7 min (both of those: bands at 588 k-points) on 16 vCPUs (Intel Xeon), summing to 18 min.", "BoltzTraP2, band interpolation and Boltzmann transport, 4 runs (13 atoms, 9 bands): from 11 s (252 irreducible k-points) to 22 s (1,764 irreducible k-points) on 4 vCPUs (AMD EPYC), summing to 57 s.", "BoltzTraP2, band interpolation and Boltzmann transport (13 atoms, 9 bands, 5,174 irreducible k-points): 73 s on 32 vCPUs (AMD EPYC).", "Together these used 5.6 vCPU-hours."]}}